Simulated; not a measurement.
{"formula": "MgFeInO4", "space_group": "Imma", "property": "phonon spectrum", "method": {"name": "harmonic phonons by finite displacements in r²SCAN+U", "program": "The DFT code for the forces and phonopy 4.13 for the interpolation, with our own scripts for the force constants and sums", "known_error": "In our tests of r²SCAN on magnetic insulators, mostly with a U, the highest optical frequency at Γ, without any longitudinal shift, was typically 1% from the measured one and at worst 35% (17 crystals), and the entropy, which lacks the spins' part, up to 22% too low (4)."}, "notes": ["The force constants are from frozen waves at 5 distinct wavevectors, on a superlattice that is at least 12 Å across.", "The LO–TO splitting is from Born charges and ε∞ found by perturbation theory with PBEsol+U, on the crystal as relaxed in PBEsol+U, with a U of 3.5 eV on Fe, so the longitudinal modes and the highest frequency are less sure than the rest.", "The sums over the modes are given whether or not the crystal survives to each temperature, and leave out anharmonicity, thermal expansion and the spins' part.", "An instability between the calculated wavevectors could be missed, as could a weak one to a uniform strain.", "The Debye temperature is that of a Debye spectrum with the same mean frequency, and can lie far from the usual one, which rests on the sound waves.", "The dispersion's lines are in the reciprocal axes of the conventional cell, and run from Γ up to the wave that doubles the primitive cell. A point with * is interpolated, which is least sure for the lowest branches, and can make a real mode imaginary. At ζ = 0 the longitudinal modes have their shift for that direction.", "Wavevectors q are in the reciprocal axes of the conventional cell.", "The remaining notes are on the crystal's structure and ground state.", "In our tests on oxides, the gap in r²SCAN with a U missed measured ones by 0.5 eV on average, and was about as often too wide as too narrow.", "r²SCAN+U can choose the wrong magnetic order, or give one to a crystal that really has none."], "values": {"has_imaginary_modes": false, "highest_frequency_cm-1": 685, "optical_frequencies_at_gamma_cm-1": [107, 107, 152, 168, 185, 188, 205, 215, 227, 237, 272, 276, 317, 328, 339, 344, 355, 359, 362, 377, 379, 381, 397, 404, 427, 440, 443, 456, 457, 482, 491, 512, 513, 514, 518, 528, 569, 654, 679], "frequencies_at_zone_boundary_cm-1": {"q = (1/2, 0, 1/2)": [87, 90, 102, 142, 142, 151, 159, 177, 187, 205, 240, 266, 272, 293, 305, 321, 328, 339, 344, 345, 354, 365, 385, 385, 394, 394, 406, 409, 443, 448, 456, 464, 484, 497, 512, 516, 516, 560, 596, 621, 671, 685], "q = (0, 1/2, 1/2)": [92, 103, 104, 104, 149, 162, 190, 196, 202, 218, 226, 243, 243, 274, 285, 296, 320, 340, 342, 343, 361, 382, 383, 406, 409, 411, 411, 419, 440, 450, 456, 457, 484, 490, 506, 516, 519, 539, 619, 630, 668, 672], "q = (0, 0, 1)": [102, 104, 138, 153, 158, 163, 164, 179, 210, 221, 227, 248, 263, 267, 277, 305, 309, 328, 347, 365, 375, 383, 401, 404, 404, 406, 408, 434, 435, 442, 464, 466, 474, 478, 499, 514, 519, 562, 619, 641, 644, 677], "q = (1/2, 1/2, 0)": [114, 114, 115, 115, 169, 169, 194, 194, 208, 208, 226, 226, 274, 274, 309, 309, 334, 334, 341, 341, 364, 364, 380, 380, 405, 405, 426, 426, 447, 447, 467, 467, 480, 480, 507, 507, 534, 534, 640, 640, 656, 656]}, "dispersion_cm-1": {"(ζ, 0, 0)": {"ζ = 0": [0, 0, 0, 107, 107, 153, 168, 185, 188, 205, 215, 227, 241, 272, 276, 317, 339, 344, 355, 359, 362, 363, 377, 379, 384, 397, 419, 427, 440, 443, 456, 457, 482, 491, 513, 514, 518, 528, 569, 654, 666, 679], "ζ = 1/2*": [76, 99, 118, 124, 136, 162, 164, 180, 201, 202, 217, 248, 285, 294, 308, 318, 338, 341, 342, 349, 358, 365, 368, 372, 401, 405, 407, 418, 438, 442, 446, 477, 481, 499, 511, 514, 517, 562, 588, 638, 659, 685], "ζ = 1": [102, 104, 138, 153, 158, 163, 164, 179, 210, 221, 227, 248, 263, 267, 277, 305, 309, 328, 347, 365, 375, 383, 401, 404, 404, 406, 408, 434, 435, 442, 464, 466, 474, 478, 499, 514, 519, 562, 619, 641, 644, 677]}, "(0, ζ, 0)": {"ζ = 0": [0, 0, 0, 107, 107, 152, 169, 185, 188, 205, 215, 227, 237, 272, 276, 317, 328, 339, 344, 359, 362, 374, 377, 379, 381, 404, 425, 440, 443, 456, 457, 467, 482, 491, 512, 513, 518, 528, 569, 646, 654, 679], "ζ = 1/2*": [91, 103, 107, 129, 154, 164, 178, 192, 196, 220, 224, 228, 229, 283, 285, 318, 323, 327, 338, 362, 363, 364, 386, 388, 400, 414, 427, 433, 440, 452, 455, 457, 485, 509, 510, 511, 514, 521, 620, 644, 656, 670], "ζ = 1": [102, 104, 138, 153, 158, 163, 164, 179, 210, 221, 227, 248, 263, 267, 277, 305, 309, 328, 347, 365, 375, 383, 401, 404, 404, 406, 408, 434, 435, 442, 464, 466, 474, 478, 499, 514, 519, 562, 619, 641, 644, 677]}, "(0, 0, ζ)": {"ζ = 0": [0, 0, 0, 107, 107, 152, 168, 185, 189, 205, 215, 230, 237, 272, 276, 317, 328, 339, 344, 355, 359, 362, 377, 381, 397, 404, 427, 429, 442, 443, 456, 457, 488, 491, 512, 513, 514, 528, 569, 653, 663, 679], "ζ = 1/2*": [71, 74, 122, 123, 126, 159, 169, 182, 185, 206, 211, 251, 259, 270, 277, 323, 336, 339, 342, 363, 368, 371, 377, 390, 399, 400, 413, 418, 446, 447, 459, 465, 479, 484, 504, 513, 519, 568, 568, 649, 660, 676], "ζ = 1": [102, 104, 138, 153, 158, 163, 164, 179, 210, 221, 227, 248, 263, 267, 277, 305, 309, 328, 347, 365, 375, 383, 401, 404, 404, 406, 408, 434, 435, 442, 464, 466, 474, 478, 499, 514, 519, 562, 619, 641, 644, 677]}}, "density_of_states": {"bin_width_cm-1": 40, "percent_of_modes": [0, 1, 6, 5, 9, 6, 4, 6, 10, 11, 8, 10, 9, 4, 1, 2, 6, 0]}, "mean_frequency_cm-1": 359, "mean_frequency_by_element_cm-1": {"Mg": 319, "Fe": 265, "In": 184, "O": 436}, "debye_temperature_of_the_mean_frequency_K": 688, "widest_gap_cm-1": 0, "zero_point_energy_meV_per_atom": 66.7, "vibrational_free_energy_meV_per_atom": {"50 K": 67, "100 K": 66, "200 K": 58, "298 K": 44, "600 K": -37, "1000 K": -199}, "vibrational_entropy_J_per_K_mol_atoms": {"50 K": 0.7, "100 K": 3.4, "200 K": 10.7, "298 K": 17.6, "600 K": 32.6, "1000 K": 44.8}, "isochoric_heat_capacity_J_per_K_mol_atoms": {"50 K": 1.9, "100 K": 6.5, "200 K": 14.9, "298 K": 19.2, "600 K": 23.2, "1000 K": 24.3}, "isochoric_specific_heat_at_298_K_J_per_g_K": 0.518, "mean_on_site_force_constant_N_per_m": {"Mg": 160, "Fe": 288, "In": 309, "O": 195}, "rms_displacement_along_one_axis_at_298_K_Å": {"Mg": 0.074, "Fe": 0.063, "In": 0.063, "O": 0.073}, "rms_displacement_along_one_axis_at_0_K_Å": {"Mg": 0.05, "Fe": 0.038, "In": 0.032, "O": 0.053}, "rms_displacement_by_axis_at_298_K_Å": {"Mg": {"a": 0.072, "b": 0.078, "c": 0.071}, "Fe": {"a": 0.062, "b": 0.065, "c": 0.063}, "In": {"a": 0.068, "b": 0.057, "c": 0.064}, "O": {"a": 0.074, "b": 0.072, "c": 0.072}}}, "structure": {"cell": {"a": 6.074, "b": 6.185, "c": 8.61}, "sites": [["Mg", "4c", 0.25, 0.25, 0.25], ["Fe", "4e", 0, 0.25, 0.6294], ["In", "4a", 0, 0, 0], ["O", "8h", 0, 0.0105, 0.2498], ["O", "8i", 0.2479, 0.25, 0.0069]], "relaxed_in": "r²SCAN+U (U = 2.5 eV on Fe)", "starting_structure": "a calculated one from the Alexandria database"}, "ground_state": {"method": "r²SCAN+U", "program": "dft", "energy_above_hull_meV_per_atom": 54, "magnetic_order": "antiferromagnetic"}, "notes_on_the_results": {"notes": ["The optical frequencies at Γ are without the shift of the longitudinal modes, which takes none above the highest.", "The zone's boundary is listed only where a wave doubles the cell. The softest mode there has 80% of its kinetic energy on In and 12% on O. In moves furthest.", "The spectrum has no gap wider than 6 cm⁻¹.", "The forces are those of its calculated antiferromagnetic order at 0 K."]}, "run_times": {"this_property": ["r²SCAN+U single point, 65 runs (spin-polarised): from 11 s (28 atoms, 64 k-points) to 62 s (56 atoms, 32 k-points) on 16 vCPUs, summing to 35 min.", "PBEsol+U single point (28 atoms, 36 k-points, spin-polarised): 22 s on 4 vCPUs (AMD EPYC).", "PBEsol+U single point (28 atoms, 108 k-points, spin-polarised): 14 s on 16 vCPUs (AMD EPYC).", "PBEsol+U relaxation (28 atoms, 36 k-points, spin-polarised, 5 steps): 11 s on 16 vCPUs (AMD EPYC).", "PBEsol+U single point with band energies, 3 runs (28 atoms, 108 k-points, spin-polarised): from 15 s (bands at 23 k-points) to 29 s (bands at 73 k-points) on 16 vCPUs (AMD EPYC), summing to 61 s.", "PBEsol+U DFPT permittivity and Born charges with their ground state (28 atoms, 72 k-points, further k-points of its own for the field's response, spin-polarised): 45 s on 16 vCPUs (AMD EPYC).", "phonopy, phonon spectrum and thermal properties from given force constants (14 atoms): 6 s on 4 vCPUs (AMD EPYC).", "phonopy, phonon density of states from given force constants (14 atoms): 4 s on 4 vCPUs (AMD EPYC).", "phonopy, phonon dispersion from given force constants (14 atoms): 2 s on 4 vCPUs (AMD EPYC).", "Together these used 10 vCPU-hours."]}}